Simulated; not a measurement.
{"formula": "Pb2MnNpS5", "space_group": "Cmc2_1", "property": "magnetic ground state among collinear orders", "method": {"name": "r²SCAN", "program": "dft", "known_error": "On compounds of Ce, Yb and the actinides in our tests, it told rightly whether a magnet has a net moment or is an antiferromagnet in 29 of 41, and gave moments to 30 of 43 that have no magnetic order."}, "notes": ["The moments are spins alone, and a site's is that within a sphere whose radius is about 0.4 of its atom's shortest bond.", "The values with spin–orbit coupling rest on a further run, with no atom moved and the spins started along c. All the others leave it out. A small change in an actinide's spin doesn't show that the coupling matters little.", "A partly filled 5f shell has several states in r²SCAN, and a calculation can end in one that is up to 0.1 eV per atom above the lowest, with another gap and another ranking of the magnetic orders.", "The moments on neptunium are the spins alone, without the orbital moment, which opposes the spin and is usually as large or larger. The real moments on neptunium, and their order, may be quite different, or they may vanish.", "r²SCAN puts the filled 5f levels of neptunium too high and the empty ones too low, so the real gap may be much wider than r²SCAN's.", "With spin–orbit coupling a gap in r²SCAN is usually too narrow, so it needn't be nearer the real one than the gap without."], "caution": "Some of these results are doubtful; see the notes after them.", "values": {"magnetic_order": "antiferromagnetic", "kind_of_order_is_decided_in_this_method": true, "net_moment_μB_per_formula_unit": 0.0, "site_moments_μB": {"Mn": [4.05, -4.05], "Np": [2.95, -2.95]}, "with_spin_orbit": {"sizes_of_spin_moments_μB": {"Mn": 4.05, "Np": 2.78}}, "without_it_on_the_same_k_points": {"sizes_of_spin_moments_μB": {"Mn": 4.05, "Np": 2.95}}, "list_of_orders": [{"order": "the ground state's order (spins opposed in half of the Mn–Np pairs at 3.59 Å, none at 6.01 Å and none at 6.52 Å)", "energy_meV_per_magnetic_atom": -10.3}, {"order": "spins opposed in half of the Mn–Np pairs at 3.59 Å, none at 6.01 Å and all at 6.52 Å", "energy_meV_per_magnetic_atom": -9.5}, {"order": "spins opposed in half of the Mn–Np pairs at 3.59 Å, all at 6.01 Å and all at 6.52 Å", "energy_meV_per_magnetic_atom": -2.9}, {"order": "spins opposed in half of the Mn–Np pairs at 3.59 Å, all at 6.01 Å and none at 6.52 Å", "energy_meV_per_magnetic_atom": -1.4}, {"order": "parallel spins", "energy_meV_per_magnetic_atom": 0}, {"order": "spins opposed in all of the Mn–Np pairs at 3.59 Å, none at 6.01 Å and all at 6.52 Å", "energy_meV_per_magnetic_atom": 18.5}, {"order": "Mn opposed to Np (spins opposed in all of the Mn–Np pairs at 3.59 Å, all at 6.01 Å and all at 6.52 Å)", "energy_meV_per_magnetic_atom": 27}]}, "structure": {"cell": {"a": 4.027, "b": 17.041, "c": 13.007}, "sites": [["Pb", "4a", 0, 0.0825, 0], ["Pb", "4a", 0, 0.1334, 0.3348], ["Mn", "4a", 0, 0.4462, 0.2307], ["Np", "4a", 0, 0.2109, 0.6295], ["S", "4a", 0, 0.0511, 0.6306], ["S", "4a", 0, 0.2793, 0.9917], ["S", "4a", 0, 0.3047, 0.2687], ["S", "4a", 0, 0.3658, 0.6661], ["S", "4a", 0, 0.4938, 0.8932]], "relaxed_in": "r²SCAN", "starting_structure": "a calculated one from the Alexandria database"}, "ground_state": {"method": "r²SCAN", "program": "dft", "energy_above_hull_meV_per_atom": 28}, "notes_on_the_results": {"notes": ["By their coarse meshes of k-points, the list's energies can be several meV off.", "Spins are opposed in half of the Mn–Np pairs at 3.60 Å and in all of the Mn–Mn pairs at 4.03 Å. The spins form (110) layers 1.1 to 1.7 Å apart, three up and three down.", "This is the lowest state found from 14 collinear starts. The list's distances and energies, per Mn or Np atom, are from rougher runs with fewer k-points, on the structure relaxed from parallel spins. With the two compared states relaxed and with the full k-points, this state lies 11.5 meV per Mn or Np atom below parallel spins. The list leaves out further states, from −0.7 up.", "In its magnetic order, a distortion shifts atoms by up to 0.02 Å, which is averaged out in the structure that is given.", "The ground state's band edges weren't searched for again with spin–orbit coupling, so its gap with that may be too wide."]}}